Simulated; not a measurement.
{"formula": "YFe4As12", "space_group": "Im-3", "property": "relaxed structure and formation energy", "method": {"name": "r²SCAN", "program": "dft", "known_error": "On magnetic metals in our tests, it missed measured formation enthalpies by 0.08 eV per atom and volumes by 2% on average. Its competing phases and elements may have used any of our builds. Put on one zero, their energies agreed within 0.13 meV per atom in nine of ten, but about one magnetic run in fifty ended in another state."}, "notes": ["A learned potential took the relaxation's first steps, and DFT finished it. No distortion of lower symmetry was looked for, except any that an order of spins or orbitals brings, so the crystal may be unstable against one.", "The hull is built from a list of measured and predicted phases of these elements, in the same method. Most of those were relaxed by a learned potential and then loosely by DFT, which in a few left the potential's cell as it was.", "In our tests the cohesive energies of 22 transition metals missed by 0.4 eV per atom on average, and a compound carries its elements' errors in proportion.", "The states at the Fermi level are averaged over about 0.1 eV.", "Our list of phases has no other structure of this formula, so none was compared.", "r²SCAN puts the magnetic metals Cr, Fe and Co too low in energy beside many of their compounds, so one that has been made can seem unstable, most of all where that element is among its competing phases. In our tests, the formation energies of CoSb, Co₂P, Zr₂Co, HfCo₂, FeGe, FeSi and Cr₃Si lay about 0.1 to 0.2 eV per atom above measured ones, but those of Pt's alloys with Cr or Fe (CrPt₃, FePt, FePt₃ and Fe₃Pt) lay about as far below.", "r²SCAN can give a metal moments that are too large, or that the real one lacks, and can choose the wrong order."], "caution": "Some of these results are doubtful; see the notes after them.", "structure": {"cell": {"a": 8.277}, "sites": [["Y", "2a", 0, 0, 0], ["Fe", "8c", 0.25, 0.25, 0.25], ["As", "24g", 0, 0.154, 0.3421]], "relaxed_in": "r²SCAN", "before_relaxation": {"source": "a calculated one from the Alexandria database", "space_group": "Im-3", "cell": {"a": 8.338}, "sites": [["Y", "2a", 0, 0, 0], ["Fe", "8c", 0.25, 0.25, 0.25], ["As", "24g", 0, 0.1552, 0.3413]]}}, "values": {"formation_energy_eV_per_atom": -0.283, "energy_above_hull_meV_per_atom": 25, "cohesive_energy_eV_per_atom": 3.65, "band_gap_eV": 0.0, "states_at_fermi_level_per_eV_per_atom": 0.3, "unenhanced_sommerfeld_coefficient_mJ_per_K2_per_mol_of_atoms": 0.71, "density_g_per_cm3": 7.1, "volume_Å3_per_atom": 16.68, "magnetic_order": "ferromagnetic", "kind_of_order_is_decided_in_this_method": false, "net_moment_μB_per_formula_unit": 0.96, "dimensions_of_bonding": 3, "is_polar": false, "nearest_neighbours_Å": {"Fe–As": 2.34, "Y–As": 3.11}, "neighbours": {"Y": "12 As at 3.11 Å [distorted YAs₁₂ icosahedron]", "Fe": "6 As at 2.34 Å [FeAs₆ octahedron, angles 84 to 96°]", "As": "2 Fe at 2.34 Å, 2 As at 2.55 and 2.61 Å and 1 Y at 3.11 Å"}, "shortest_distances_of_other_pairs_Å": {"Y–Fe": 3.58}, "lowest_mixture_of_other_formulas": [{"formula": "FeAs2", "space_group": "Pnnm", "share_of_atoms": 0.706, "formation_energy_eV_per_atom": -0.134, "structure_is_from": "the Materials Project"}, {"formula": "As", "share_of_atoms": 0.176}, {"formula": "YAs", "space_group": "Fm-3m", "share_of_atoms": 0.118, "formation_energy_eV_per_atom": -1.816, "structure_is_from": "the Materials Project"}], "energy_above_that_mixture_meV_per_atom": 25}, "notes_on_the_results": {"notes": ["Through its 12 As, Y shares faces with 8 Fe. Through its 6 As, Fe shares faces with 2 Y, and corners with 6 Fe (Fe–As–Fe 124°).", "The formation energy is relative to hcp Y (ferromagnetic in r²SCAN, unlike the real metal; the moments lower that metal by about 40 meV per Y atom), ferromagnetic bcc Fe and black As (not its usual form).", "The relaxed crystal is itself among the listed phases, one built by analogy with a form of CeFe₄As₁₂.", "The magnetic order is undecided, since the lowest states are too close to rank with confidence."]}, "run_times": {"relaxation_and_ground_state": ["The learned potential PET-OMat, first guess at the structure, which DFT may not use (17 atoms): 9 s on 4 vCPUs (Intel Xeon).", "r²SCAN single point, 6 runs (17 atoms): from 18 s (32 k-points, spin-polarised) to 52 s (108 k-points, spin-polarised, light settings) on 4 vCPUs (Intel Xeon), summing to 3.5 min.", "r²SCAN single point, 16 runs (spin-polarised): from 13 s (17 atoms, 6×6×6 k-mesh, light settings) to 4.4 min (68 atoms, 108 k-points) on 16 vCPUs (Intel Xeon), summing to 25 min.", "r²SCAN relaxation, 5 runs (spin-polarised): from 47 s (17 atoms, 6×6×6 k-mesh, 5 steps) to 9.2 min (68 atoms, 4×4×4 k-mesh, 5 steps) on 16 vCPUs (Intel Xeon), summing to 15 min.", "r²SCAN single point with band energies (17 atoms, 432 k-points, bands at 59 k-points, spin-polarised): 31 s on 16 vCPUs (Intel Xeon).", "Together these used 11 vCPU-hours."]}}